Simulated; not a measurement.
{"formula": "W2Fe", "space_group": "I4/mcm", "property": "Mössbauer parameters", "of": {"nucleus": "57Fe"}, "method": {"name": "r²SCAN", "program": "dft", "known_error": "In our tests its isomer shifts missed 37 measured ones by 0.07 mm/s on average, and its splittings were typically a quarter off, but far more in FeSi, FeP and FeSe and where d orbitals are nearly degenerate."}, "notes": ["The parameters are for atoms at rest. Velocities are for the γ ray of 14.41 keV. The splitting has the sign of eQVzz, for the excited level's tabulated quadrupole moment Q of +160 mb (Stone, IAEA, INDC(NDS)-0833, 2021).", "The isomer shift is against α-iron, at room temperature, from the density at the nucleus by a straight line that is fitted to the measured shifts of 37 sites.", "Spin–orbit coupling is left out, which can move the gradients at and beside W. In our tests it moved some heavy elements' by next to nothing, and Bi's in Bi₂Se₃ by over half.", "The remaining notes are on the crystal's structure and ground state.", "r²SCAN puts the magnetic metals Cr, Fe and Co too low in energy beside many of their compounds, so one that has been made can seem unstable, most of all where that element is among its competing phases."], "caution": "The crystal's structure or ground state is in some doubt; see the notes after the results.", "structure": {"cell": {"a": 5.899, "c": 4.848}, "sites": [["W", "8h", 0.1606, 0.6606, 0], ["Fe", "4a", 0, 0, 0.25]], "relaxed_in": "r²SCAN", "starting_structure": "a calculated one from the Alexandria database"}, "values": {"sites": {"Fe": {"isomer_shift_mm_per_s": -0.55, "quadrupole_splitting_mm_per_s": 0.11, "Vzz_1e21_V_per_m2": 0.65, "asymmetry": 0, "Vzz_axis": "along c (towards a neighbouring Fe)"}}}, "ground_state": {"method": "r²SCAN", "program": "dft", "energy_above_hull_meV_per_atom": 263, "magnetic_order": "none"}, "notes_on_the_results": {"notes": ["By Löwdin's projections, Fe's d orbitals hold 6.88 electrons, and dxy + dx²−y² − (dxz + dyz)/2 − dz² is +0.10, with z along the axis of Vzz. These counts move charge from anions to cations, so they compare only between sites with like neighbours, and to about 0.03 electron. A positive imbalance makes Vzz more positive, but uneven p orbitals, which aren't counted, often outweigh it.", "The remaining notes are on the crystal's structure and ground state.", "Another structure of this formula, one built by analogy with a form of W₂Os, in space group P4_2/mnm, lies 123 meV per atom below the crystal."]}, "run_times": {"this_property": ["r²SCAN single point with electric field gradients (6 atoms, 17×17×17 k-mesh): 13 s on 16 vCPUs (Intel Xeon).", "r²SCAN single point with electric field gradients (6 atoms, 13×13×13 k-mesh): 29 s on 4 vCPUs (Intel Xeon).", "r²SCAN single point (6 atoms, 10×10×10 k-mesh): 25 s on 4 vCPUs (Intel Xeon).", "Together these used 7.1 vCPU-minutes."]}}